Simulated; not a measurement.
{"formula": "Ca3MgCu", "space_group": "P2_1/m", "property": "orbital make-up of the electronic states", "method": {"name": "r²SCAN, with Löwdin's projections of the states", "program": "our DFT code", "known_error": "In our tests on 61 crystals, our DFT code and VASP agreed within 0.05 eV on a centre and 1 point on a share nine times in ten, but another choice of orbitals often changes a share by 10 to 60% of itself, and typically moves a centre by 0.1 eV, or by 0.3 for an early metal's d and 0.7 for a metal's p."}, "notes": ["Our DFT code projects the states on free atoms' orbitals, made orthogonal by Löwdin's method, and our own script averages over energy, so counts and shares are approximate.", "A shell's centre is the mean energy of the middle 80% of its filled states, over all its element's atoms, and its marks are the means around their 10% and 90% points. Its count includes its share of the bonds, so a formally empty shell has one too.", "Energies are from the Fermi level, and states are counted down to −12 eV. A shell may have gaps between its marks, so its centre is a mean and needn't be a level. Weight in a distant band can pull a mark far out, and the centre too.", "Densities of states are of both spins, and are converged to about 5%, except beside narrow peaks and in dips. Those at the Fermi level are averaged over about 0.1 eV, so beside a steep edge they take in its tail.", "The empty d shell of Ca is projected on for the shares, and not for the counts.", "The d shell of Ca is wide enough to take in part of the neighbours' states, so its weight at the Fermi level can be too high."], "caution": "Some of these results are doubtful; see the notes after them.", "structure": {"cell": {"a": 8.784, "b": 4.236, "c": 9.01, "beta": 111.4}, "sites": [["Ca", "2e", 0.0485, 0.25, 0.2266], ["Ca", "2e", 0.3153, 0.25, 0.9133], ["Ca", "2e", 0.6789, 0.25, 0.4226], ["Mg", "2e", 0.6503, 0.25, 0.792], ["Cu", "2e", 0.0506, 0.25, 0.5686]], "relaxed_in": "r²SCAN", "starting_structure": "a calculated one from the Alexandria database"}, "values": {"filled_shells": {"Cu 3d": {"electrons_per_atom": 9.9, "centre_eV": -2.98, "lower_mark_eV": -3.5, "upper_mark_eV": -2.3}}, "states_at_the_fermi_level_per_eV_per_atom": 0.79, "mean_states_per_eV_per_atom_in_ranges_from_the_fermi_level": {"−1.5 to 0 eV": 0.56, "−0.3 to 0 eV": 0.69, "0 to 0.3 eV": 0.9, "0 to 1.5 eV": 0.97}, "shares_at_the_fermi_level_percent": {"Ca 3d": 52, "Cu 3d": 1, "the rest": 46}, "states_at_the_fermi_level_per_eV_per_atom_of_its_element": {"Ca 3d": 0.69, "Cu 3d": 0.057}}, "ground_state": {"method": "r²SCAN", "program": "our DFT code", "energy_above_hull_meV_per_atom": 63, "magnetic_order": "none"}, "notes_on_the_results": {"notes": ["Within 1.5 eV of the Fermi level the density of states, per eV and atom and averaged over about 0.1 eV, is highest (1.21) at +1.20 eV. Within 1.5 eV of the Fermi level it is lowest (0.40) at −1.00 eV.", "The rest of the states lies in shells that aren't named, such as most elements' outer s, or in no orbital, as between the atoms. At the Fermi level it is so large that the named shells are a poor description. Most metals' empty p shells aren't projected on, so their neighbours' counts and shares take in part of that weight."]}, "run_times": {"this_property": ["Our DFT code, r²SCAN single point with density of states, 2 runs (10 atoms, 225 k-points, 1,024-point k-mesh for the density of states): 32 to 34 s each on 16 vCPUs (AMD EPYC).", "Of these, the runs added for the analysis of the shells (methods run: r²SCAN) used 9.1 vCPU-minutes.", "Of these, the runs added for the analysis of the Fermi level (methods run: r²SCAN) used 8.5 vCPU-minutes.", "A calculation may also rest on runs that weren't added for it."]}}